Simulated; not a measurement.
{"formula": "MgGa2O4", "space_group": "Imma", "property": "point defect", "of": {"defect": "interstitial O"}, "method": {"name": "HSE06 supercell at one k-point, with the atoms held where r²SCAN left them after a search in PBEsol, and corrected for its size", "program": "VASP 6.6.1, with our DFT code for the band gap and the permittivities, and pydefect 0.10.1 for the correction"}, "notes": ["Charges from +2 to −2 were calculated, in a supercell of 84 atoms whose images lie 10.1 Å apart. There, at one mean-value k-point, away from Γ, VASP relaxed 16 defect structures with PBEsol, and then, with r²SCAN, the best at each charge that the defect held. A relaxation stops, often at its first step in the second functional, once it is predicted to gain under 4 meV more in the first or 8 meV in the second, and that gain is counted. One that runs out of steps may have up to 50 meV left. The size correction (after Kumagai and Oba) uses a static permittivity of 9.1 to 10.5 by axis.", "Each charge's spin was chosen at a k-point that splits degenerate levels, and in PBEsol unless another came close there, so a higher one may be the true one. Only its likeliest places were calculated, so a lower one may have been missed. Only the nearest neighbours are listed, so longer bonds may be left out.", "The remaining notes are on the crystal's structure and ground state.", "The gap in r²SCAN is typically 20 to 30% too narrow, by our tests."], "caution": "Some of these results are doubtful; see the notes after them.", "values": {"host_band_gap_eV": 4.55, "stable_charges": [1, 0, -2], "further_charges_may_be_stable": true, "transition_levels": [{"charges": "+1/0", "above_valence_band_eV": 1.02, "below_conduction_band_eV": 3.53}, {"charges": "0/-2", "above_valence_band_eV": 3.78, "below_conduction_band_eV": 0.77}]}, "structure": {"cell": {"a": 5.814, "b": 5.898, "c": 8.241}, "sites": [["Mg", "4c", 0.25, 0.25, 0.25], ["Ga", "4a", 0, 0, 0], ["Ga", "4e", 0, 0.25, 0.6347], ["O", "8h", 0, 0.009, 0.2375], ["O", "8i", 0.2359, 0.25, 0.0003]], "relaxed_in": "r²SCAN", "starting_structure": "a calculated one from the Materials Project"}, "ground_state": {"method": "r²SCAN", "program": "our DFT code", "energy_above_hull_meV_per_atom": 6, "magnetic_order": "none"}, "notes_on_the_results": {"notes": ["VASP then ran HSE06 on five of the defect's structures and on the perfect cell, with the atoms held. Those are the states that were stable in r²SCAN or might become so, and the hybrid hasn't tested any other charge. The valence-band top is the perfect cell's highest level, moved by r²SCAN's step from its k-point to the true top, and the gap of 4.5 eV is HSE06's by our DFT code.", "The study in r²SCAN has these doubts. At a charge of +2, but for the move of the valence-band top to HSE06's, holes are bound hardly more deeply than in the perfect crystal, if at all, and may lie on the host. So that charge isn't counted. Whether a charge more positive than +1 is stable isn't known, since that turns on an energy that this method can't give. The hybrid ran only on its structures, so a level beside a charge of +2 isn't settled here either.", "As the Fermi level rises through the gap, the defect's charge goes from +1 to 0, then −2. (+1/0) lies 1.02 eV above the valence-band top and 3.53 eV below the conduction-band bottom. (0/−2) lies 3.78 eV above the valence-band top and 0.77 eV below the conduction-band bottom. It takes more than one electron at once (negative U), and there the charge −1 lies 0.44 eV higher.", "Counting from the valence-band top, the study from r²SCAN's energies, in the same gap, has (+2/+1) at 0.19 eV; (+1/0) at 1.26 eV; (0/−2) at 3.71 eV. Not all of that study's levels are settled.", "At a charge of −2, it has 2 Ga at 1.80 to 1.83 Å, 2 Mg at 2.11 to 2.17 Å and 1 O at 2.15 Å. At a charge of 0, it has 1 O at 1.44 Å. At a charge of +1, with one unpaired electron and 73% of the atoms' spin on two O, it has 1 O at 1.36 Å.", "At a charge of +2, HSE06 leaves a force of 1.8 eV/Å, net of any in the perfect cell, on an atom of a localised state that misses being stable by 0.38 eV, so that state might gain up to some tenths of an eV by relaxing.", "HSE06 often makes so wide a gap too narrow, by a few tenths of an eV or, in the widest, by over 2 eV, so levels may lie further from one edge or both than is given, and one just inside the true gap may be missed.", "The remaining notes are on the crystal's structure and ground state.", "The crystal lies 6 meV per atom above another structure of this formula, one from OQMD in space group P4_122."], "on_the_method": {"known_error": "This sort of defect wasn't checked systematically, but donors' levels deeper than 0.1 eV were 0.3 eV from measured ones on average, and anion vacancies' 0.5 eV."}}, "run_times": {"this_property": ["Our DFT code, r²SCAN single point (14 atoms, 4×4×4 k-mesh): 5 s on 4 vCPUs (Intel Xeon 6975P-C).", "Our DFT code, HSE06 single point with band energies (14 atoms, 48 k-points, bands at 1 k-point): 23 s on 16 vCPUs (AMD EPYC).", "Our DFT code, r²SCAN single point with band energies (14 atoms, 5×5×5 k-mesh, bands at 4 k-points): 8 s on 4 vCPUs (AMD EPYC).", "Our DFT code, r²SCAN DFPT Γ-point phonons, permittivity and Born charges with their ground state (14 atoms, 4×4×4 k-mesh, further k-points of its own for the field's response): 25 s on 16 vCPUs (AMD EPYC).", "pydefect, finite-size charge corrections, 19 runs: 2 to 3 s each on 4 vCPUs (AMD EPYC), summing to 42 s.", "Its runs, timed or not, include those on the perfect crystal, and the semilocal search for the defect's structures."]}}